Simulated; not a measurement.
{"formula": "FeMo2O8(O2)", "space_group": "P-1", "property": "orbital make-up of the electronic states", "method": {"name": "r²SCAN+rVV10, with Löwdin's projections of the states", "program": "our DFT code", "known_error": "In our tests on 61 crystals, our DFT code and VASP agreed within 0.05 eV on a centre and 1 point on a share nine times in ten, but another choice of orbitals often changes a share by 10 to 60% of itself, and typically moves a centre by 0.1 eV, or by 0.3 for an early metal's d and 0.7 for a metal's p."}, "notes": ["Our DFT code projects the states on free atoms' orbitals, made orthogonal by Löwdin's method, and our own script averages over energy, so counts and shares are approximate.", "A shell's centre is the mean energy of the middle 80% of its filled states, over all its element's atoms, and its marks are the means around their 10% and 90% points. Its count includes its share of the bonds, so a formally empty shell has one too.", "What a shell has below the lowest energy that is counted, as in the 2s bands of N, O and F, is left out, so its count can be short.", "Energies are from the valence-band top, and states are counted down to −12 eV. A shell may have gaps between its marks, so its centre is a mean and needn't be a level. Weight in a distant band can pull a mark far out, and the centre too.", "The shares of the highest filled and the lowest empty state are means over any states that are degenerate with them. Those within 0.3 eV can differ, since a flatter band nearby can outweigh that state.", "The rest of the states lies in shells that aren't named, such as most elements' outer s, or in no orbital, as between the atoms. Most metals' empty p shells aren't projected on, so their neighbours' counts and shares take in part of that weight.", "The remaining notes are on the crystal's structure and ground state.", "Without a U, the gap in r²SCAN+rVV10 of a compound with moments on an open d shell can be several times too narrow.", "r²SCAN+rVV10 can choose the wrong magnetic order, or give one to a crystal that really has none."], "caution": "The crystal's structure or ground state is in some doubt; see the notes after the results.", "structure": {"cell": {"a": 7.249, "b": 7.524, "c": 6.749, "alpha": 71.61, "beta": 87.97, "gamma": 85.72}, "sites": [["Fe", "2i", 0.0461, 0.1561, 0.0941], ["Mo", "2i", 0.0789, 0.2678, 0.546], ["Mo", "2i", 0.2774, 0.533, 0.7879], ["O", "2i", 0.0225, 0.1064, 0.8146], ["O", "2i", 0.0119, 0.4974, 0.3144], ["O", "2i", 0.1769, 0.7056, 0.9061], ["O", "2i", 0.1298, 0.1263, 0.3866], ["O", "2i", 0.1937, 0.6909, 0.5117], ["O", "2i", 0.2371, 0.3146, 0.9922], ["O", "2i", 0.2893, 0.3392, 0.6043], ["O", "2i", 0.3857, 0.922, 1.1881], ["O", "2i", 0.4932, 0.9895, 0.7811], ["O", "2i", 0.5064, 0.5573, 0.7714]], "relaxed_in": "r²SCAN+rVV10", "starting_structure": "a calculated one from the Alexandria database"}, "values": {"filled_shells": {"Fe 3d": {"electrons_per_atom": 5.7, "centre_eV": -3.88, "lower_mark_eV": -5.9, "upper_mark_eV": -0.8}, "Mo 4d": {"electrons_per_atom": 3.3, "centre_eV": -4.22, "lower_mark_eV": -5.9, "upper_mark_eV": -2.3}, "O 2p": {"electrons_per_atom": 4.5, "centre_eV": -2.95, "lower_mark_eV": -6.1, "upper_mark_eV": -0.6}}, "shares_within_0.3_eV_of_the_valence_band_top_percent": {"O 2p": 87, "Fe 3d": 10, "Mo 4d": 1, "the rest": 2}, "shares_within_0.3_eV_of_the_conduction_band_bottom_percent": {"O 2p": 91, "Mo 4d": 5, "Fe 3d": 2, "the rest": 2}, "shares_of_the_highest_filled_state_percent": {"O 2p": 67, "Fe 3d": 26, "Mo 4d": 3, "the rest": 4}, "shares_of_the_lowest_empty_state_percent": {"O 2p": 91, "Mo 4d": 5, "Fe 3d": 1, "the rest": 3}}, "ground_state": {"method": "r²SCAN+rVV10", "program": "our DFT code", "energy_above_hull_meV_per_atom": 154, "magnetic_order": "antiferromagnetic"}, "notes_on_the_results": {"notes": ["The remaining notes are on the crystal's structure and ground state.", "The crystal's relaxation moved far from the starting structure."]}, "run_times": {"this_property": ["Our DFT code, r²SCAN+rVV10 single point with density of states (26 atoms, 4×4×4 k-mesh, 576-point k-mesh for the density of states, spin-polarised): 7.3 min on 16 vCPUs (Intel Xeon)."]}}